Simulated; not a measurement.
{"formula": "CsMnICl2", "space_group": "R-3m", "property": "band gap", "method": {"name": "HSE06, without phonons or spin–orbit coupling, but for the values that name the coupling", "program": "dft"}, "notes": ["Whether the gap is direct is judged in the zone of the magnetic cell, which is twice as large as the crystal's primitive cell and folds its bands.", "Excitations within a partly filled d shell can absorb light far below this gap.", "That is with the moments along c, and is only an estimate, since a magnet's band edges may be other states in the two methods.", "The remaining notes are on the crystal's structure and ground state.", "r²SCAN+U+rVV10 can choose the wrong magnetic order, or give one to a crystal that really has none."], "caution": "The crystal's structure or ground state is in some doubt; see the notes after the results.", "values": {"band_gap_eV": 4.06, "gap_type": "direct", "least_direct_gap_eV": 4.06, "band_gap_with_spin_orbit_eV": 3.77, "sizes_of_the_largest_moments_within_atomic_spheres_μB": {"Mn": 4.48}}, "structure": {"cell": {"a": 7.773, "c": 28.723}, "sites": [["Cs", "3a", 0, 0, 0], ["Cs", "6c", 0, 0, 0.2146], ["Mn", "3b", 0, 0, 0.5], ["Mn", "6c", 0, 0, 0.3939], ["I", "9e", 0.5, 0, 0], ["Cl", "18h", 0.1508, 0.8492, 0.5533]], "relaxed_in": "r²SCAN+U+rVV10 (U = 1.7 eV on Mn)", "starting_structure": "a calculated one, made by putting other elements into a structure from the Materials Project or the Crystallography Open Database and relaxing it with the learned potential PET-OMat"}, "ground_state": {"method": "r²SCAN+U+rVV10", "program": "dft", "energy_above_hull_meV_per_atom": 53, "band_gap_eV": 3.48, "band_gap_with_spin_orbit_eV": 3.19, "magnetic_order": "antiferromagnetic"}, "notes_on_the_results": {"notes": ["The gap with spin–orbit coupling is HSE06's, less the 0.29 eV that the coupling takes from the gap in r²SCAN+U+rVV10 on this structure.", "The remaining notes are on the crystal's structure and ground state.", "The ground state's band edges weren't searched for again with spin–orbit coupling, so its gap with that may be too wide."], "on_the_method": {"known_error": "We have no test on such salts of divalent manganese, and in our tests on ten ionic halides without moments, to which it gave 4 to 6 eV, HSE06 was 1.1 to 2.6 eV narrower than the measured band gap."}}, "run_times": {"this_property": ["HSE06 single point with band energies (30 atoms, 16 k-points, bands at 1 k-point, spin-polarised): 3.1 min on 32 vCPUs (Intel Xeon)."]}}